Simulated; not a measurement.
{"formula": "YSc3O6", "space_group": "Ia-3", "property": "point defect", "of": {"defect": "Tm on Y's site"}, "method": {"name": "r²SCAN supercell at one k-point, searched from several starting structures in PBEsol, corrected for its size, and set against HSE06's band edges, with the energies of the states that are stable or nearly so from a larger supercell of 160 atoms, with the 4f electrons of Tm held in the core, as many as Tm³⁺ has", "program": "VASP 6.6.1, with our DFT code for the band edges and the permittivity, and pydefect 0.10.1 for the correction", "known_error": "This sort of defect wasn't checked systematically, but donors' levels deeper than 0.1 eV were 0.4 eV from measured ones on average, and anion vacancies' 0.6 eV; any level at which the 4f shell of Tm gains or loses an electron is missing, and so is any charge that needs one; formation energies were 0.5 eV off for Schottky and Frenkel pairs, nearly all in halides, and a like calculation of neutral oxygen vacancies was 0.8 eV off; those tests had no larger supercell."}, "notes": ["The 4f electrons of Tm are held in the core, so any band edge, level or trapping that they would bring is left out.", "An electron that might trap itself beside it wasn't sought. Only the nearest neighbours are listed, so longer bonds may be left out. HSE06 often makes so wide a gap too narrow, by a few tenths of an eV or, in the widest, by over 2 eV, so levels may lie further from one edge or both than is given, and one just inside the true gap may be missed. The edges' error also passes into the formation energies of charged states, and of those with a shallow or localised carrier.", "The remaining notes are on the crystal's structure and ground state.", "The gap in r²SCAN is typically 20 to 30% too narrow, by our tests."], "caution": "Some of these results are doubtful; see the notes after them.", "values": {"host_band_gap_eV": 5.41, "stable_charges": [0], "transition_levels": [], "formation_energy_with_fermi_level_at_valence_band_top_eV": {"0": -0.05}, "formation_energy_with_fermi_level_in_mid_gap_eV": -0.05, "growth_for_these_energies": {"favours_the_defect": "most", "chemical_potentials_from_elements_at_0_K_eV": {"Tm": -0.4, "Y": -0.05}, "in_equilibrium_with": ["the phases into which the crystal would decompose, in its place", "solid Y₃ScO₆ (structure by analogy)", "solid Tm₃ScO₆ (structure by analogy)"]}}, "structure": {"cell": {"a": 10.032}, "sites": [["Y", "8a", 0, 0, 0], ["Sc", "24d", 0.2804, 0, 0.25], ["O", "48e", 0.1022, 0.1484, 0.6318]], "relaxed_in": "r²SCAN", "starting_structure": "an ordered model of a disordered alloy, made by putting other elements into a structure from the Materials Project or the Crystallography Open Database and relaxing it with the learned potential PET-OMat"}, "ground_state": {"method": "r²SCAN", "program": "our DFT code", "energy_above_hull_meV_per_atom": 33, "magnetic_order": "none"}, "notes_on_the_results": {"notes": ["Charges from +2 to −2 were calculated, in a supercell of 80 atoms whose images lie 10.0 Å apart. There, at one mean-value k-point, away from Γ, VASP relaxed 20 defect structures with PBEsol, and then, with r²SCAN, the best at each charge that the defect held. A relaxation stops, often at its first step in the second functional, once it is predicted to gain under 4 meV more in the first or 8 meV in the second, and that gain is counted. One that runs out of steps may have up to 50 meV left. The size correction (after Kumagai and Oba) uses a static permittivity of 17.1.", "Aligned by the mean electrostatic potential, HSE06's valence-band top lies 0.69 eV below r²SCAN's, and its conduction-band bottom 0.54 eV above r²SCAN's, whose gap is 4.19 eV with the supercell's settings. Unless it is said below, a deep level stays put while those edges move, so its depth changes by that edge's shift.", "With r²SCAN, VASP also relaxed the states that are stable or nearly so in a larger supercell, of 160 atoms whose images lie 14.2 Å apart, and corrected them likewise. That changed their energies by 0.00 eV at +1 with the hole trapped and 0.00 eV at 0. The results include those changes, while the structures, the relaxation that follows a capture and any other state's energy are the first cell's. Counting from the valence-band top, the first cell alone gave (+1/0) at 0.48 eV. Not all of that is settled.", "At a charge of 0, it has 6 O at 2.21 Å, where Y had 6 O at 2.24 Å. At a charge of +1 the defect has the localised hole. 58% of its orbital is on one O, with 18% in all on two more O nearby. The first O's 3 bonds to Sc, of 2.08 to 2.24 Å, lengthen by between 0.04 and 0.30 Å, and its bond to Tm, of 2.21 Å, lengthens by 0.12 Å. The O moves 0.20 Å relative to those neighbours.", "At a charge of +2 it or the atoms near it can rearrange, but the best such structure that was found misses being stable by 0.50 eV where it comes nearest: it has 6 O at 2.10 to 2.28 Å, where Y had 6 O at 2.24 Å, and lies 0.3 Å off the site, and one O atom has moved 1.4 Å off its site, and two O have formed a bond of 1.51 Å.", "These energies put the crystal 33 meV per atom above its competing phases of other formulas, so it is taken as level with them, which narrows the chemical potentials' range or fixes them.", "The following capture's numbers are only for information, and aren't settled, since the energy of one of its two charges isn't. At a charge of +1 the defect can capture an electron from the conduction-band bottom, which frees 4.93 eV. The atoms then move, by 2.0 amu^½ Å in mass-weighted distance, and give 1.07 eV to phonons, so the emission peaks at 3.86 eV. Of that relaxation, 0.32 eV is the correction for the cell's size, mostly for the ions' polarisation beyond it. The motion and its forces are only those within the cell. By the forces that set off that motion, the phonons' mean energy is 54 meV, and so the Huang–Rhys factor is 20. That makes the band 0.57 eV wide at half its height in the cold, and 0.64 eV at 300 K. The two states' parabolas cross 3.5 eV up, which is the classical barrier to capture without light. Any error in HSE06's gap passes into these energies.", "A hole traps itself beside it by 0.48 eV, and in the perfect crystal by 0.48 eV, so the defect hardly binds it, and the energy and levels at a charge of +1 aren't counted.", "These numbers aren't settled, and are only for information. With the Fermi level at the valence-band top, the formation energy came out at −0.04 eV at a charge of +2 and −0.53 eV at +1. A localised carrier's energy is from an orbital of the distorted cell without it, and moves with its band edge from r²SCAN to HSE06. Counted from the valence-band top, the runs put the level (+1/0) at 0.48 eV.", "O₂ is taken as no richer than at 1000 K and 1 bar, and all else is at 0 K. When neutral it costs about nothing, so it mixes freely with the host."]}, "run_times": {"this_property": ["Our DFT code, r²SCAN single point (40 atoms, 3×3×3 k-mesh): 6 s on 16 vCPUs (AMD EPYC).", "Our DFT code, HSE06 single point with band energies (40 atoms, 3×3×3 k-mesh, bands at 4 k-points): 2.9 min on 16 vCPUs (AMD EPYC).", "Our DFT code, r²SCAN single point with band energies (40 atoms, 32 k-points, bands at 4 k-points): 40 s on 4 vCPUs (Intel Xeon Platinum 8259CL).", "Our DFT code, r²SCAN DFPT Γ-point phonons, permittivity and Born charges with their ground state (40 atoms, 3×3×3 k-mesh, further k-points of its own for the field's response): 1.7 min on 16 vCPUs (AMD EPYC).", "pydefect, finite-size charge corrections, 22 runs: 2 to 3 s each on 4 vCPUs (AMD EPYC), summing to 65 s.", "Its runs, timed or not, include those on the perfect crystal, and any on an element, but not those behind its hull of competing phases."]}}